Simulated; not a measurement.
{"formula": "CaWF6", "space_group": "R-3", "property": "band gap", "method": {"name": "HSE06, without phonons or spin–orbit coupling", "program": "dft", "known_error": "In our one test on a magnet of a 4d or 5d metal HSE06's gap was about 2 eV wider than the measured one, and in 44 magnetic insulators of 3d metals it missed by 0.7 eV on average."}, "notes": ["Those differ slightly, which adds to the error of any difference between the runs, and can by itself fail a check.", "The least direct gap is taken within one spin.", "HSE06's band edges were sought on its k-mesh, at points where the ground state's bands lie at or near their edges, and where its own levels pointed to a narrower gap. So a place that symmetry doesn't fix is usually taken from those bands, and is only rough.", "Spin–orbit coupling, which is left out, may change this gap.", "An atomic sphere holds only a third to three quarters of a 4d or 5d ion's spin.", "Coordinates of k are in the reciprocal axes of the conventional cell.", "The remaining notes are on the crystal's structure and ground state.", "The gap in r²SCAN+U may be too narrow, but a U on Mo or W can also open a gap in a crystal that is really a metal.", "The magnetic orders were compared without spin–orbit coupling, which is strong on W, and can change which is lowest.", "r²SCAN+U can choose the wrong magnetic order, or give one to a crystal that really has none."], "caution": "The crystal's structure or ground state is in some doubt; see the notes after the results.", "values": {"band_gap_eV": 2.06, "gap_type": "indirect", "valence_top_at": "zone-boundary point k = (0, 0, 1.5)", "conduction_bottom_at": "Γ", "least_direct_gap_eV": 2.17, "least_direct_gap_at": "near k = (0.13, 0.14, 0.82)", "band_gap_with_spin_orbit_eV": null, "sizes_of_the_largest_moments_within_atomic_spheres_μB": {"W": 0.96}}, "structure": {"cell": {"a": 5.508, "c": 15.131}, "sites": [["Ca", "3a", 0, 0, 0], ["W", "3b", 0, 0, 0.5], ["F", "18f", 0.0263, 0.4051, 0.2453]], "relaxed_in": "r²SCAN+U (U = 3 eV on W)", "starting_structure": "a calculated one from the Materials Project"}, "ground_state": {"method": "r²SCAN+U", "program": "dft", "energy_above_hull_meV_per_atom": 0, "band_gap_eV": 2.26, "band_gap_with_spin_orbit_eV": 2.16, "magnetic_order": "ferromagnetic", "kind_of_order_is_decided_in_this_method": false}, "notes_on_the_results": {"notes": ["Both edges belong to the majority spin.", "HSE06 with spin–orbit coupling isn't set up here for magnets. The change that the coupling makes in r²SCAN+U would leave a gap of 1.96 eV, but what it does to this partly filled shell there needn't hold in HSE06.", "The remaining notes are on the crystal's structure and ground state.", "The magnetic order is undecided, since the lowest states are too close to rank with confidence.", "The gap depends on the order: in r²SCAN+U and on the same k-points, another state, with opposed spins and no net moment, has a gap that is 0.13 eV wider."]}, "run_times": {"this_property": ["HSE06 single point with band energies (8 atoms, 4×4×4 k-mesh, bands at 1 k-point, spin-polarised): 22 s on 16 vCPUs (AMD EPYC).", "PBEsol+U single point, 2 runs (8 atoms, 25 k-points, spin-polarised): 5 to 6 s each on 4 vCPUs (AMD EPYC).", "PBEsol+U search for the lowest filling of the orbitals (8 atoms, 25 k-points, spin-polarised, light settings): 10 s on 4 vCPUs (AMD EPYC).", "HSE06 single point with band energies (8 atoms, 4×4×4 k-mesh, bands at 1 k-point, spin-polarised): 33 s on 16 vCPUs (AMD EPYC).", "Together these used 16 vCPU-minutes."]}}